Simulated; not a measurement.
{"formula": "Cr4SnGeC2", "space_group": "P-6m2", "property": "magnetic moments under pressure", "method": {"name": "r²SCAN, from cells of slightly less and more volume with the shape and atoms relaxed, at 0 K", "program": "dft", "known_error": "In our tests of r²SCAN on three strongly magnetic metals, the net moment's fall with pressure was within 12% of the measured one in two of them, but three times too small in YFe₂, and in 29 crystals whose d ln m/d ln V was 1 or more, another meta-GGA found no magnetic order in half, and typically differed by a factor of two in the rest."}, "notes": ["r²SCAN can give V, Cr or Mn moments that are too large, or that the real metal lacks, and may then make it far too soft. In one test, on ten metals in which a third or more of the atoms were of those elements and had at least 1 μB, three bulk moduli were 24 to 43% below the measured ones, and the rest within 18%.", "The values leave out spin–orbit coupling.", "The remaining notes are on the crystal's structure and ground state.", "r²SCAN puts the magnetic metals Cr, Fe and Co too low in energy beside many of their compounds, so one that has been made can seem unstable, most of all where that element is among its competing phases. r²SCAN puts grey tin, the reference for Sn, about 0.1 eV per atom too far below white tin, the metal (against the real difference in Mehl et al., arXiv:2010.07168). So a metal's formation energy can be about 0.1 eV too high for each Sn atom, as our fit to measured intermetallics also finds, with a wide scatter. That changes its energy above the hull only where elemental Sn is a competing phase.", "r²SCAN can give a metal moments that are too large, or that the real one lacks, and can choose the wrong order."], "caution": "Some of these results are doubtful; see the notes after them.", "values": {"log_moment_slope_with_log_volume": 1.24, "hydrostatic_bulk_modulus_GPa": 128}, "structure": {"cell": {"a": 3.079, "c": 12.501}, "sites": [["Cr", "2g", 0, 0, 0.3424], ["Cr", "2h", "1/3", "2/3", 0.1826], ["Sn", "1a", 0, 0, 0], ["Ge", "1d", "1/3", "2/3", 0.5], ["C", "2i", "2/3", "1/3", 0.262]], "relaxed_in": "r²SCAN", "starting_structure": "a calculated one from the Open Quantum Materials Database"}, "ground_state": {"method": "r²SCAN", "program": "dft", "energy_above_hull_meV_per_atom": 22, "magnetic_order": "antiferromagnetic"}, "notes_on_the_results": {"notes": ["With 2% less and more volume (steps of 0.02 in ln V), and the shape and atoms relaxed, in the same magnetic order, the pressure changes by +2.54 and −2.58 GPa, which is a bulk modulus of 128 GPa. Each 1% of volume changes a by 0.28% and c by 0.45%.", "The integral of the spin density's size, which is 1.31 μB per atom, changes by −2.77% when squeezed and by +2.20% when stretched, so d ln m/d ln V is 1.24.", "Its elastic constants didn't settle whether the structure is mechanically stable, and these results are for it with its symmetry kept."]}, "run_times": {"this_property": ["r²SCAN relaxation in a fixed cell, 7 runs (16 atoms, 512 k-points, spin-polarised): from 30 s (3 steps) to 2.2 min (4 steps) on 16 vCPUs, summing to 7.6 min."]}}